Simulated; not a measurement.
{"formula": "Tl2Ag2F7", "space_group": "Cmmm", "property": "Bader charges", "method": {"name": "r²SCAN, with Bader's analysis of the density", "program": "our DFT code", "known_error": "In our tests on over 100 crystals, our DFT code's and VASP's mean charges of an element differed by 0.01 e in the median, and by about 0.3 e at most, in perchlorates, where our DFT code's match a calculation with all the electrons."}, "notes": ["A Bader charge is not an oxidation state: in a salt it's usually smaller, and in an alloy it also counts how the atoms share the space.", "Our own script averages the atoms' charges, and gives any maximum of the density on a bond between two like atoms of a non-metal or metalloid to those atoms.", "Electrons between the atoms, as in an electride, count as an atom's unless the density has a maximum there.", "The values leave out spin–orbit coupling."], "caution": "The crystal's structure or ground state is in some doubt; see the notes after the results.", "structure": {"cell": {"a": 7.337, "b": 8.215, "c": 5.562}, "sites": [["Tl", "4i", 0, 0.2753, 0], ["Ag", "4h", 0.2169, 0, 0.5], ["F", "2a", 0, 0, 0], ["F", "4l", 0, 0.5, 0.239], ["F", "8m", 0.25, 0.25, 0.2493]], "relaxed_in": "r²SCAN", "starting_structure": "a calculated one from the Alexandria database"}, "values": {"mean_charges_e": {"Tl": 1.72, "Ag": 0.76, "F": -0.71}, "mean_basin_volumes_Å3": {"Tl": 16.5, "Ag": 20.5, "F": 13.4}}, "ground_state": {"method": "r²SCAN", "program": "our DFT code", "energy_above_hull_meV_per_atom": 75, "magnetic_order": "none"}, "notes_on_the_results": {"notes": ["The remaining notes are on the crystal's structure and ground state.", "The crystal's relaxation began in space group C2/m with 11 atoms in the primitive cell, and ended within 0.03 Å of the higher symmetry of space group Cmmm.", "In our runs, under 1% of the halogen-rich crystals that began from a measured structure were metals without moments. So the real crystal may distort, split its valences or take moments, and have a gap, though HSE06 seldom opened one in such a metal's own structure."]}, "run_times": {"this_property": ["Our DFT code, r²SCAN single point with Bader charges (11 atoms, 576 k-points): 16 s on 16 vCPUs (Intel Xeon)."]}}